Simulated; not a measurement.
{"formula": "NaAg2OsCl8", "space_group": "P2/m", "property": "Bader charges", "method": {"name": "r²SCAN+rVV10, with Bader's analysis of the density", "program": "our DFT code", "known_error": "In our tests on over 100 crystals, our DFT code's and VASP's mean charges of an element differed by 0.01 e in the median, and by about 0.3 e at most, in perchlorates, where our DFT code's match a calculation with all the electrons."}, "notes": ["Sites are numbered by element in the order of the structure's list, and are given only where an element's atoms differ by 0.05 e or more.", "A Bader charge is not an oxidation state: in a salt it's usually smaller, and in an alloy it also counts how the atoms share the space.", "Our own script averages the atoms' charges, and gives any maximum of the density on a bond between two like atoms of a non-metal or metalloid to those atoms.", "Electrons between the atoms, as in an electride, count as an atom's unless the density has a maximum there.", "The values leave out spin–orbit coupling.", "The remaining notes are on the crystal's structure and ground state.", "Without a U, r²SCAN+rVV10 can turn an insulating oxide or halide with moments into a metal.", "The magnetic orders were compared without spin–orbit coupling, which is strong on Os, and can change which is lowest.", "r²SCAN+rVV10 can give a metal moments that are too large, or that the real one lacks, and can choose the wrong order."], "structure": {"cell": {"a": 5.972, "b": 7.746, "c": 6.654, "beta": 113.02}, "sites": [["Na", "1a", 0, 0, 0], ["Ag", "2k", 0, 0.2315, 0.5], ["Os", "1b", 0, 0.5, 0], ["Cl", "2m", 0.263, 0, 0.7509], ["Cl", "2n", 0.2068, 0.5, 0.7681], ["Cl", "4o", 0.2604, 0.2905, 0.2185]], "relaxed_in": "r²SCAN+rVV10", "starting_structure": "a calculated one from the Alexandria database"}, "values": {"mean_charges_e": {"Na": 0.88, "Ag": 0.68, "Os": 1.59, "Cl": -0.48}, "charges_of_unlike_sites_e": {"Cl1": -0.57, "Cl2": -0.4, "Cl3": -0.47}, "mean_basin_volumes_Å3": {"Na": 9.0, "Ag": 19.0, "Os": 13.3, "Cl": 27.6}}, "ground_state": {"method": "r²SCAN+rVV10", "program": "our DFT code", "energy_above_hull_meV_per_atom": 40, "magnetic_order": "antiferromagnetic"}, "notes_on_the_results": {"notes": ["The remaining notes are on the crystal's structure and ground state.", "Spin–orbit coupling takes the ground state's density of states at the Fermi level from 0.20 to 0.24 per eV per atom."]}, "run_times": {"this_property": ["Our DFT code, r²SCAN+rVV10 single point with Bader charges (24 atoms, 200 k-points, spin-polarised): 2.8 min on 16 vCPUs (Intel Xeon)."]}}